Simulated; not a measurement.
{"formula": "BaNiF4", "space_group": "Cmc2_1", "property": "the electronic and static permittivities, Born charges and optical vibrations at Γ", "method": {"name": "the dielectric response, starting from the crystal as relaxed in LDA", "program": "our DFT code", "run_in": "LDA", "as_run": ["Our DFT code calculated the response to a field and the vibrations at Γ by perturbation theory in LDA, for the relaxed crystal, in its magnetic order and averaged over that order's domains."], "by_quantity": ["birefringence: LDA, of the electrons alone, at long wavelengths; in size", "refractive index: LDA, of the electrons alone, at long wavelengths"], "in_general": "Perturbation theory gives the electronic permittivity and, except in most magnets, the Born charges. Where it can't take the ground state's functional, another stands in. Harmonic vibrations give the ions' part. Against measurements, r²SCAN's electronic permittivity was typically 5% off (HSE06's 2%), at worst 31% high or 66% low, and the top frequency 3%. Across 120 crystals, r²SCAN's static permittivity was typically 4% off below 20, and 21% above. Our DFT code gives the electrons' response and force constants. A repeat uses VASP. Our own scripts take slopes where runs give only forces or Berry phases, impose symmetry and sum rules, find the modes, and apply Gonze and Lee's formulas.", "caveats": ["In our tests r²SCAN's ε∞ was 7% above measurement in GaAs, but 29% in Cu₂O, whose band edge has d states."]}, "notes": ["Our DFT code calculated the response to a field and the vibrations at Γ by perturbation theory in LDA, for the relaxed crystal, in its magnetic order and averaged over that order's domains."], "caution": "Some of these results are doubtful; see the notes after them.", "structure": {"cell": {"a": 4.069, "b": 13.938, "c": 5.634}, "sites": [["Ba", "4a", 0, 0.1416, 0], ["Ni", "4a", 0, 0.4092, 0.032], ["F", "4a", 0, 0.0826, 0.5307], ["F", "4a", 0, 0.3009, 0.2427], ["F", "4a", 0, 0.3257, 0.763], ["F", "4a", 0, 0.4795, 0.3309]], "relaxed_in": "LDA", "starting_structure": "a measured one from the Crystallography Open Database"}, "values": {"electronic_permittivity": 4.05, "static_permittivity": 11.4, "refractive_index": 2.012, "birefringence": 0.491, "lowest_optical_vibration_at_Γ_in_cm⁻¹": 58, "highest_vibration_at_Γ_without_the_longitudinal_shift_in_cm⁻¹": 519, "highest_vibration_at_Γ_with_the_longitudinal_shift_in_cm⁻¹": 538}, "notes_on_the_results": {"notes": ["Electronic permittivity ε∞, with the ions held: 5.14 along a, 3.15 along b and 3.86 along c, with a mean of 4.05. Well below the gap and above the vibrations, the mean gives a refractive index of 2.012, and the birefringence is 0.491. In LDA, whose gaps are usually too narrow, the least direct gap is only 1.03 eV, so the index and the figures that follow from it may be too large. In our tests r²SCAN's ε∞ was 7% above measurement in GaAs, but 29% in Cu₂O, whose band edge has d states.", "Born charges in e, as means over directions: Ba +2.79 (principal values +2.48, +2.95 and +2.96), Ni +1.98, F1 −1.17 (principal values −1.91, −0.95 and −0.66), F2 −1.34 (principal values −1.70, −1.24 and −1.08), F3 −1.33 (principal values −1.71, −1.20 and −1.08), F4 −0.94 (principal values −1.22, −0.82 and −0.77). For a shift and a field along c they are +2.84, +2.06, −0.94, −1.28, −1.53 and −1.16.", "Static permittivity, with the ions free and the cell held: 10.2 along a, 14.2 along b and 9.71 along c, with a mean of 11.4. Of the 7.34 that the ions add to the mean, 2.51 comes from the vibration at 58 cm⁻¹ (kinetic energy 62% Ba, 27% F and 11% Ni), 0.86 from that at 246 cm⁻¹ (74% F and 22% Ni) and 0.64 from that at 72 cm⁻¹ (48% Ba, 39% F and 13% Ni). The polar vibrations' mean frequency, weighted by what each adds and taken over inverse squares, is 85 cm⁻¹.", "Optical vibrations at Γ, without the longitudinal shift, run from 58 to 519 cm⁻¹, and number 33. The lowest one's kinetic energy is 62% Ba, 27% F and 11% Ni, and the highest one's 86% F and 14% Ni. With the field that a long polar wave brings, the highest frequency in any direction is 538 cm⁻¹, and that vibration's kinetic energy is 73% F and 27% Ni."], "on_the_method": {"caveats": ["In LDA, whose gaps are usually too narrow, the least direct gap is only 1.03 eV, so the index and the figures that follow from it may be too large."]}}, "run_times": {"this_calculation": ["Our DFT code, LDA DFPT Γ-point phonons, permittivity and Born charges with their ground state (24 atoms, 72 k-points, 96-point k-mesh for the field's response in a reduced basis, spin-polarised): 31 min on 16 vCPUs (AMD EPYC)."]}}